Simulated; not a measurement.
{"formula": "MgV4O8", "space_group": "Pm", "property": "magnetic ground state among collinear orders", "method": {"name": "r²SCAN+U (U = 1 eV on V)", "program": "dft", "known_error": "On oxides and halides with a U in our tests, it told rightly whether a magnet has a net moment or is an antiferromagnet in 158 of 184, missed measured ordered moments by 0.3 μB on average, and gave an order to 10 of 11 that really have none. Its competing phases and elements may have used one too. Put on one zero, their energies agreed within 0.13 meV per atom in nine of ten, but about one magnetic run in fifty ended in another state."}, "notes": ["The moments are spins alone, and a site's is that within a sphere whose radius is about 0.4 of its atom's shortest bond.", "A label such as V1 counts that element's sites, in the structure's order.", "In our tests on oxides, the gap in r²SCAN with a U missed measured ones by 0.5 eV on average, and was about as often too wide as too narrow."], "caution": "Some of these results are doubtful; see the notes after them.", "structure": {"cell": {"a": 5.079, "b": 3.005, "c": 9.021, "beta": 89.36}, "sites": [["Mg", "1a", 0, 0, 0], ["V", "1a", 0.0001, 0, 0.3075], ["V", "1a", 0.6039, 0, 0.7773], ["V", "1b", 0.1146, 0.5, 0.5756], ["V", "1b", 0.5065, 0.5, 0.08], ["O", "1a", 0.2525, 0, 0.4465], ["O", "1a", 0.3714, 0, 0.9533], ["O", "1a", 0.71, 0, 0.1727], ["O", "1a", 0.9385, 0, 0.6717], ["O", "1b", 0.1506, 0.5, 0.1717], ["O", "1b", 0.4157, 0.5, 0.6862], ["O", "1b", 0.7829, 0.5, 0.9134], ["O", "1b", 0.8606, 0.5, 0.4178]], "relaxed_in": "r²SCAN+U (U = 1 eV on V)", "starting_structure": "a calculated one from the Materials Project"}, "values": {"magnetic_order": "ferromagnetic", "kind_of_order_is_decided_in_this_method": true, "net_moment_μB_per_formula_unit": 6.0, "magnetisation_T": 0.51, "site_moments_μB": {"V1": 0.9, "V2": 1.45, "V3": 0.95, "V4": 1.47, "O1": -0.06, "O3": -0.04, "O4": -0.05, "O6": -0.09}, "list_of_orders": [{"order": "parallel spins", "energy_meV_per_magnetic_atom": 0}, {"order": "spins opposed in none of the V1–V3 pairs at 2.91 Å, all of the V2–V4 pairs at 3.15 Å, none of the V2–V3 pairs at 3.49 Å and none of the V1–V4 pairs at 3.59 Å", "energy_meV_per_magnetic_atom": 4.3}, {"order": "spins opposed in all of the V1–V3 pairs at 2.91 Å, none of the V2–V4 pairs at 3.15 Å, none of the V2–V3 pairs at 3.49 Å and none of the V1–V4 pairs at 3.59 Å", "energy_meV_per_magnetic_atom": 10.4}]}, "ground_state": {"method": "r²SCAN+U", "program": "dft", "energy_above_hull_meV_per_atom": 81}, "notes_on_the_results": {"notes": ["By their coarse meshes of k-points, the list's energies can be several meV off.", "Another structure of this formula, one from the Materials Project in space group C2/m, lies 14 meV per atom below the crystal.", "This is the lowest state found from 38 collinear starts. The list's distances and energies, per V, are from rougher runs with fewer k-points, on the structure relaxed from parallel spins. The list leaves out further states, from +12.2 up.", "The electrons with a U may settle in several states, and this is the lowest that a search found in this cell."]}}